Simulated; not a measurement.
{"formula": "C13H15BrF4N2", "space_group": "Cc", "property": "electric field gradients and quadrupole couplings", "method": {"name": "r²SCAN+rVV10", "program": "dft", "known_error": "In our tests on 74 crystals, 83 quadrupole couplings of various elements lay typically 10% from the measured ones, and within 25% four times in five, though small ones can be far off."}, "notes": ["The gradients are for atoms at rest. Vzz is the tensor's principal value of largest size. A coupling is the size of eQVzz/h, for the isotope's tabulated quadrupole moment Q (Stone, IAEA, INDC(NDS)-0833, 2021). A site's number counts its element's sites in the structure's order.", "Our tests had no ²H, and no ¹⁴N in a molecule. Where water or a CH₃, NH₃ or NH₄ group turns, a measured coupling is an average, and can be far smaller.", "The remaining notes are on the crystal's structure and ground state.", "In a crystal of molecules, the gap in r²SCAN+rVV10 was typically 35 to 45% narrower than by G₀W₀ in our tests."], "caution": "Some of these results are doubtful; see the notes after them.", "structure": {"cell": {"a": 10.625, "b": 10.4, "c": 12.476, "beta": 111.87}, "sites": [["C", "4a", 0, 0.0195, 0], ["C", "4a", 0.0614, 0.2349, 0.9489], ["C", "4a", 0.16, 0.1932, 0.7967], ["C", "4a", 0.1673, 0.1805, 0.9098], ["C", "4a", 0.2405, 0.4687, 0.3072], ["C", "4a", 0.2474, 0.3917, 0.49], ["C", "4a", 0.2592, 0.1438, 0.7613], ["C", "4a", 0.281, 0.1182, 0.9866], ["C", "4a", 0.3542, 0.293, 0.4877], ["C", "4a", 0.3706, 0.0801, 0.8381], ["C", "4a", 0.3636, 0.3862, 0.3118], ["C", "4a", 0.3802, 0.0683, 0.9512], ["C", "4a", 0.3799, 0.4278, 0.9804], ["H", "4a", 0.0163, 0.3207, 0.8998], ["H", "4a", 0.0516, 0.0461, 0.0905], ["H", "4a", 0.0699, 0.021, 0.4637], ["H", "4a", 0.1051, 0.2592, 0.0404], ["H", "4a", 0.1477, 0.3467, 0.454], ["H", "4a", 0.1475, 0.4134, 0.2664], ["H", "4a", 0.2367, 0.4446, 0.7567], ["H", "4a", 0.2675, 0.4212, 0.5788], ["H", "4a", 0.3069, 0.2118, 0.4317], ["H", "4a", 0.3322, 0.294, 0.2683], ["H", "4a", 0.3835, 0.3902, 0.0633], ["H", "4a", 0.3869, 0.3478, 0.9263], ["H", "4a", 0.4175, 0.2616, 0.5744], ["H", "4a", 0.4299, 0.4384, 0.2779], ["H", "4a", 0.4487, 0.0429, 0.8103], ["N", "4a", 0.2497, 0.493, 0.9229], ["N", "4a", 0.4463, 0.3567, 0.4364], ["Br", "4a", 0.0616, 0.1572, 0.2776], ["F", "4a", 0.0548, 0.2556, 0.7191], ["F", "4a", 0.2449, 0.1588, 0.651], ["F", "4a", 0.297, 0.107, 0.0979], ["F", "4a", 0.4867, 0.0086, 0.0296]], "relaxed_in": "r²SCAN+rVV10", "starting_structure": "a measured one from the Crystallography Open Database"}, "values": {"sites": {"C1": {"Vzz_1e21_V_per_m2": 4.34, "asymmetry": 0.3}, "C2": {"Vzz_1e21_V_per_m2": 3.63, "asymmetry": 0.5}, "C3": {"Vzz_1e21_V_per_m2": 4.23, "asymmetry": 0.64}, "C4": {"Vzz_1e21_V_per_m2": 0.9, "asymmetry": 0.66}, "C5": {"Vzz_1e21_V_per_m2": 2.16, "asymmetry": 0.91}, "C6": {"Vzz_1e21_V_per_m2": 2.25, "asymmetry": 0.81}, "C7": {"Vzz_1e21_V_per_m2": 4.0, "asymmetry": 0.72}, "C8": {"Vzz_1e21_V_per_m2": 4.15, "asymmetry": 0.65}, "C9": {"Vzz_1e21_V_per_m2": 4.35, "asymmetry": 0.31}, "C10": {"Vzz_1e21_V_per_m2": 1.81, "asymmetry": 0.18}, "C11": {"Vzz_1e21_V_per_m2": 3.99, "asymmetry": 0.26}, "C12": {"Vzz_1e21_V_per_m2": 4.13, "asymmetry": 0.67}, "C13": {"Vzz_1e21_V_per_m2": 2.06, "asymmetry": 0.8}, "H1": {"Vzz_1e21_V_per_m2": 2.73, "asymmetry": 0.06, "isotope": "2H", "quadrupole_coupling_size_MHz": 0.189, "highest_NQR_line_MHz": 0.144}, "H2": {"Vzz_1e21_V_per_m2": 2.5, "asymmetry": 0.09, "isotope": "2H", "quadrupole_coupling_size_MHz": 0.173, "highest_NQR_line_MHz": 0.134}, "H3": {"Vzz_1e21_V_per_m2": 2.59, "asymmetry": 0.08, "isotope": "2H", "quadrupole_coupling_size_MHz": 0.179, "highest_NQR_line_MHz": 0.138}, "H4": {"Vzz_1e21_V_per_m2": 2.64, "asymmetry": 0.07, "isotope": "2H", "quadrupole_coupling_size_MHz": 0.182, "highest_NQR_line_MHz": 0.14}, "H5": {"Vzz_1e21_V_per_m2": 2.68, "asymmetry": 0.06, "isotope": "2H", "quadrupole_coupling_size_MHz": 0.185, "highest_NQR_line_MHz": 0.142}, "H6": {"Vzz_1e21_V_per_m2": 2.63, "asymmetry": 0.07, "isotope": "2H", "quadrupole_coupling_size_MHz": 0.182, "highest_NQR_line_MHz": 0.139}, "H7": {"Vzz_1e21_V_per_m2": 2.72, "asymmetry": 0.06, "isotope": "2H", "quadrupole_coupling_size_MHz": 0.188, "highest_NQR_line_MHz": 0.144}, "H8": {"Vzz_1e21_V_per_m2": 2.72, "asymmetry": 0.05, "isotope": "2H", "quadrupole_coupling_size_MHz": 0.188, "highest_NQR_line_MHz": 0.144}, "H9": {"Vzz_1e21_V_per_m2": 2.56, "asymmetry": 0.09, "isotope": "2H", "quadrupole_coupling_size_MHz": 0.177, "highest_NQR_line_MHz": 0.137}, "H10": {"Vzz_1e21_V_per_m2": 2.65, "asymmetry": 0.09, "isotope": "2H", "quadrupole_coupling_size_MHz": 0.183, "highest_NQR_line_MHz": 0.142}, "H11": {"Vzz_1e21_V_per_m2": 2.73, "asymmetry": 0.04, "isotope": "2H", "quadrupole_coupling_size_MHz": 0.189, "highest_NQR_line_MHz": 0.143}, "H12": {"Vzz_1e21_V_per_m2": 2.66, "asymmetry": 0.05, "isotope": "2H", "quadrupole_coupling_size_MHz": 0.184, "highest_NQR_line_MHz": 0.14}, "H13": {"Vzz_1e21_V_per_m2": 2.55, "asymmetry": 0.09, "isotope": "2H", "quadrupole_coupling_size_MHz": 0.177, "highest_NQR_line_MHz": 0.136}, "H14": {"Vzz_1e21_V_per_m2": 2.53, "asymmetry": 0.08, "isotope": "2H", "quadrupole_coupling_size_MHz": 0.175, "highest_NQR_line_MHz": 0.134}, "H15": {"Vzz_1e21_V_per_m2": 2.89, "asymmetry": 0.07, "isotope": "2H", "quadrupole_coupling_size_MHz": 0.199, "highest_NQR_line_MHz": 0.153}, "N1": {"Vzz_1e21_V_per_m2": -10.6, "asymmetry": 0.01, "isotope": "14N", "quadrupole_coupling_size_MHz": 5.22, "highest_NQR_line_MHz": 3.93}, "N2": {"Vzz_1e21_V_per_m2": 1.15, "asymmetry": 0.31, "isotope": "14N", "quadrupole_coupling_size_MHz": 0.566, "highest_NQR_line_MHz": 0.468}, "Br": {"Vzz_1e21_V_per_m2": 1.76, "asymmetry": 0.32, "Vzz_axis": "at 59° to the line to its nearest atom, an H", "isotope": "79Br", "quadrupole_coupling_size_MHz": 13.2, "highest_NQR_line_MHz": 6.69}, "F1": {"Vzz_1e21_V_per_m2": 28.2, "asymmetry": 0.14}, "F2": {"Vzz_1e21_V_per_m2": 28.6, "asymmetry": 0.14}, "F3": {"Vzz_1e21_V_per_m2": 28.4, "asymmetry": 0.14}, "F4": {"Vzz_1e21_V_per_m2": 28.5, "asymmetry": 0.14}}}, "ground_state": {"method": "r²SCAN+rVV10", "program": "dft", "energy_above_hull_meV_per_atom": 299, "magnetic_order": "none"}, "notes_on_the_results": {"notes": ["By Löwdin's projections, Br's p orbital along the axis of Vzz holds 1.91 electrons, and the two across it 1.92 each on average. These counts move charge from anions to cations, so they compare only between sites with like neighbours, and to about 0.03 electron. In our tests an imbalance of under 0.2 electron followed the gradient poorly.", "Where the asymmetry is near 1, Vzz's sign and axis say little.", "The remaining notes are on the crystal's structure and ground state.", "Its volume ends 5% smaller than in the measured structure from which it began. The calculation leaves out thermal and zero-point expansion."]}, "run_times": {"this_property": ["r²SCAN+rVV10 single point with electric field gradients (70 atoms, 75 k-points): 60 s on 16 vCPUs (Intel Xeon).", "r²SCAN+rVV10 single point (70 atoms, 75 k-points): 1.8 min on 16 vCPUs (Intel Xeon).", "Together these used 45 vCPU-minutes."]}}